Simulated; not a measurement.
{"formula": "KFeP2S7", "space_group": "C2", "property": "magnetic ground state among collinear orders", "method": {"name": "r²SCAN", "program": "dft", "known_error": "On insulators without a U in our tests, it told rightly whether a magnet has a net moment or is an antiferromagnet in 124 of 135, missed measured ordered moments by 0.4 μB on average, and gave an order to 9 of 22 that really have none. Its competing phases and elements may have used any of our builds. Put on one zero, their energies agreed within 0.13 meV per atom in nine of ten, but about one magnetic run in fifty ended in another state."}, "notes": ["The moments are spins alone, and a site's is that within a sphere whose radius is about 0.4 of its atom's shortest bond.", "A label such as S2 counts that element's sites, in the structure's order."], "caution": "Some of these results are doubtful; see the notes after them.", "values": {"magnetic_order": "antiferromagnetic", "kind_of_order_is_decided_in_this_method": true, "net_moment_μB_per_formula_unit": 0.0, "site_moments_μB": {"Fe": [3.78, -3.78], "S2": [0.05, -0.05], "S3": [0.08, -0.08], "S4": [0.08, -0.08]}, "list_of_orders": [{"order": "the ground state's order (spins opposed in all of the Fe–Fe pairs at 6.41 Å and all at 6.51 Å)", "energy_meV_per_magnetic_atom": -30}, {"order": "spins opposed in none of the Fe–Fe pairs at 6.41 Å and all at 6.51 Å", "energy_meV_per_magnetic_atom": -30}, {"order": "spins opposed in none of the Fe–Fe pairs at 6.41 Å and half at 6.51 Å", "energy_meV_per_magnetic_atom": -17.3}, {"order": "spins opposed in all of the Fe–Fe pairs at 6.41 Å and none at 6.51 Å", "energy_meV_per_magnetic_atom": -3.4}, {"order": "parallel spins", "energy_meV_per_magnetic_atom": 0}]}, "structure": {"cell": {"a": 8.608, "b": 9.766, "c": 6.411, "beta": 97.9}, "sites": [["K", "2a", 0, 0, 0], ["Fe", "2b", 0, 0.6014, 0.5], ["P", "4c", 0.201, 0.2537, 0.5788], ["S", "2b", 0, 0.124, 0.5], ["S", "4c", 0.145, 0.4241, 0.7282], ["S", "4c", 0.1615, 0.6299, 0.2198], ["S", "4c", 0.1896, 0.7725, 0.6779]], "relaxed_in": "r²SCAN", "starting_structure": "a calculated one from the Alexandria database"}, "ground_state": {"method": "r²SCAN", "program": "dft", "energy_above_hull_meV_per_atom": 0}, "notes_on_the_results": {"notes": ["By their coarse meshes of k-points, the list's energies can be several meV off.", "Spins are opposed in all of the Fe–Fe pairs at 6.41 Å and in all at 6.51 Å. With its spins parallel, the net moment is 5.00 μB per formula unit, which counts the spin outside the spheres too.", "This is the lowest state found from 17 collinear starts. The list's distances and energies, per Fe, are from rougher runs with fewer k-points, on one structure close to the final one. With the two compared states relaxed and with the full k-points, this state lies 30 meV per Fe below parallel spins.", "Without a U, the gap in r²SCAN of a compound with moments on an open d shell can be several times too narrow."]}}